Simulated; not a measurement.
{"formula": "ZrSi2O6", "space_group": "C2/c", "property": "point defect", "of": {"defect": "Si on Zr's site"}, "method": {"name": "r²SCAN supercell at one k-point, searched from several starting structures in PBEsol, relaxed in VASP, given its energies by single points in our DFT code, corrected for its size, and set against HSE06's band edges", "program": "VASP 6.6.1 for the supercells' structures, with our DFT code for their energies, our DFT code for the band edges and the permittivity, and pydefect 0.10.1 for the correction", "known_error": "This sort of defect wasn't checked systematically, but donors' levels deeper than 0.1 eV were 0.4 eV from measured ones on average, and anion vacancies' 0.6 eV, and localised holes were up to 0.8 eV too deep; formation energies were 0.5 eV off for Schottky and Frenkel pairs, nearly all in halides, and a like calculation of neutral oxygen vacancies was 0.8 eV off. All those tests but the oxygen vacancies' had VASP's energies for the supercells, and not our DFT code's. The cells weren't relaxed again in our DFT code, which would usually change the energies only slightly. A capture's relaxation and emission peak are more sensitive to that."}, "notes": ["Charges from +2 to −2 were calculated, in a supercell of 72 atoms whose images lie 9.9 Å apart. There, at one mean-value k-point, away from Γ, VASP relaxed 18 defect structures with PBEsol, and then, with r²SCAN, the best at each charge that the defect held. A relaxation stops, often at its first step in the second functional, once it is predicted to gain under 4 meV more in the first or 8 meV in the second, and that gain is counted. One that runs out of steps may have up to 50 meV left. The size correction (after Kumagai and Oba) uses a static permittivity of 6.6 to 8.1 by axis.", "An electron that might trap itself beside it wasn't sought. Only the nearest neighbours are listed, so longer bonds may be left out. HSE06 often makes so wide a gap too narrow, by a few tenths of an eV or, in the widest, by over 2 eV, so levels may lie further from one edge or both than is given, and one just inside the true gap may be missed. The edges' error also passes into the formation energies of charged states, and of those with a shallow or localised carrier.", "The remaining notes are on the crystal's structure and ground state.", "The gap in r²SCAN is typically 20 to 30% too narrow, by our tests."], "caution": "Some of these results are doubtful; see the notes after them.", "structure": {"cell": {"a": 9.901, "b": 9.202, "c": 5.373, "beta": 109.2}, "sites": [["Zr", "4e", 0, 0.1175, 0.25], ["Si", "8f", 0.2011, 0.4208, 0.2432], ["O", "8f", 0.1228, 0.0643, 0.6418], ["O", "8f", 0.1447, 0.2553, 0.2124], ["O", "8f", 0.1442, 0.4998, 0.9595]], "relaxed_in": "r²SCAN", "starting_structure": "a calculated one from the Alexandria database"}, "values": {"host_band_gap_eV": 6.79, "stable_charges": [1, 0], "further_charges_may_be_stable": true, "transition_levels": [{"charges": "+1/0", "above_valence_band_eV": 1.27, "below_conduction_band_eV": 5.51, "kind": "hole localised at the defect"}], "formation_energy_with_fermi_level_at_valence_band_top_eV": {"+1": 0.74, "0": 2.02}, "formation_energy_with_fermi_level_in_mid_gap_eV": 2.02, "growth_for_these_energies": {"favours_the_defect": "most", "chemical_potentials_from_elements_at_0_K_eV": {"Si": -6.86, "Zr": -9.27}, "in_equilibrium_with": ["the phases into which the crystal would decompose, in its place", "solid SiO₂ from the Materials Project", "solid ZrSiO₄ from the Materials Project"]}, "unpaired_electrons": {"+1": 1, "0": 0}, "capture_of_a_carrier": {"charge_before": 1, "captures": "electron", "zero_phonon_line_eV": 5.51, "relaxation_energy_eV": 1.8, "mean_phonon_energy_meV": 72, "huang_rhys_factor": 25.1, "classical_barrier_to_nonradiative_capture_eV": 1.91, "emission_peak_if_radiative_eV": 3.71, "emission_width_at_300_K_eV": 0.9}}, "ground_state": {"method": "r²SCAN", "program": "our DFT code", "energy_above_hull_meV_per_atom": 58, "magnetic_order": "none"}, "notes_on_the_results": {"notes": ["Aligned by the mean electrostatic potential, HSE06's valence-band top lies 0.82 eV below r²SCAN's, and its conduction-band bottom 0.38 eV above r²SCAN's, whose gap is 5.58 eV with the supercell's settings. Unless it is said below, a deep level stays put while those edges move, so its depth changes by that edge's shift.", "The formation energies and levels are from single points in our DFT code with r²SCAN, at the same k-point, on the structures that VASP relaxed: the perfect cell's and the defect's at charges of +2, 0, −1 and −2, and also as the trapped hole distorts it. The elements' energies are our DFT code's too, as the chemical potentials are. The structures, the spins, the orbitals that decide which states count and the relaxation that follows a capture are VASP's. So are r²SCAN's own gap and band edges above, and the energy by which the perfect crystal traps a carrier, which therefore compares only roughly with the energies here.", "At the level (+1/0) the hole is localised on a single O (one with 2 Si neighbours). Its energy is taken from the orbital that it empties, in the distorted cell with that orbital filled, since r²SCAN would spread it out, and moves with the valence-band top from r²SCAN to HSE06.", "At a charge of 0, it has 6 O at 1.72 to 2.12 Å, where Zr had 6 O at 1.97 to 2.25 Å. At a charge of −1, with one unpaired electron and 87% of the atoms' spin on two Zr, it has 6 O at 1.70 to 2.16 Å, where Zr had 6 O at 1.97 to 2.25 Å. At a charge of −2, it has 3 O at 1.73 to 2.17 Å, where Zr had 6 O at 1.97 to 2.25 Å (of which 3 O are now 2.71 to 2.85 Å away), and lies 0.4 Å off the site. At a charge of +1 the defect has the localised hole. 85% of its orbital is on one O. The O's 2 bonds to Si, of 1.63 to 1.72 Å, lengthen by between 0.08 and 0.37 Å. Another bond of 2.12 Å, between one O and one Si, shortens by 0.30 Å.", "These energies put the crystal 58 meV per atom above its competing phases of other formulas, so it is taken as level with them, which narrows the chemical potentials' range or fixes them.", "At a charge of +1 the defect can capture an electron from the conduction-band bottom, which frees 5.51 eV. The atoms then move, by 2.5 amu^½ Å in mass-weighted distance, and give 1.80 eV to phonons, so the emission peaks at 3.71 eV. Of that relaxation, 0.38 eV is the correction for the cell's size, mostly for the ions' polarisation beyond it. The motion and its forces are only those within the cell. By the forces that set off that motion, the phonons' mean energy is 72 meV, and so the Huang–Rhys factor is 25. That makes the band 0.85 eV wide at half its height in the cold, and 0.90 eV at 300 K. The two states' parabolas cross 1.9 eV up, which is the classical barrier to capture without light. Any error in HSE06's gap passes into these energies. Stiff modes rule the phonons' mean energy, so the Huang–Rhys factor is a lower bound. The electron is taken from its band's edge, though by this method it first traps itself in this crystal, by 0.96 eV, which would lower the zero-phonon line by as much. In our tests in GaN, this method's emission peaks were 0.15 to 0.9 eV too low.", "At a charge of −1, but for the move of the conduction-band bottom to HSE06's, electrons are bound hardly more deeply than in the perfect crystal, if at all, and may lie on the host. So that charge isn't counted. By this method a hole also traps itself in the perfect crystal, by 0.84 eV, so no more than the rest of its depth binds it to the defect. Whether a charge more negative than 0 is stable isn't known, since that turns on an energy that this method can't give.", "These numbers aren't settled, and are only for information. With the Fermi level at the valence-band top, the formation energy came out at 8.03 eV at a charge of −1 and 14.27 eV at −2. Counted from the valence-band top, the runs put the level (0/−1) at 6.01 eV and the level (−1/−2) at 6.24 eV.", "With the Fermi level at the valence-band top, the formation energy is 1.93 eV at a charge of +2. By these runs that charge is never stable, and in a larger cell the defect may not keep it.", "O₂ is taken as no richer than at 1000 K and 1 bar, and all else is at 0 K. No growth is in equilibrium with so unstable a crystal. Its own atoms' chemical potentials are on average 0.06 eV higher than those that are used, and one element's may be many times that, which would shift the formation energies, but not the levels."]}, "run_times": {"this_property": ["Our DFT code, r²SCAN single point, 7 runs: from 8 s (18 atoms, 45 k-points) to 52 s (72 atoms, 1 k-point, spin-polarised, charged cell) on 4 vCPUs (Intel Xeon), summing to 2.9 min.", "Our DFT code, HSE06 single point with band energies (18 atoms, 24 k-points, bands at 3 k-points): 52 s on 16 vCPUs (Intel Xeon).", "Our DFT code, r²SCAN single point with band energies (18 atoms, 90 k-points, bands at 4 k-points): 53 s on 4 vCPUs (AMD EPYC 7R43).", "Our DFT code, r²SCAN DFPT Γ-point phonons, permittivity and Born charges with their ground state (18 atoms, 45 k-points, further k-points of its own for the field's response): 26 s on 16 vCPUs (AMD EPYC).", "pydefect, finite-size charge corrections, 23 runs: 2 to 4 s each on 4 vCPUs, summing to 56 s.", "Our DFT code, r²SCAN single point with band energies (18 atoms, 90 k-points, bands at 14 k-points): 21 s on 4 vCPUs (Intel Xeon).", "Its runs, timed or not, include those on the perfect crystal, and any on an element, but not those behind its hull of competing phases."]}}